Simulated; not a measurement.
{"material": "Ba₀.₅Pb₀.₅TiO₃/Sr₀.₅Ca₀.₅Zr₀.₂₅Sn₀.₇₅O₃ on Ba₀.₅Pb₀.₅TiO₃(001)", "family": "junctions of perovskite oxides", "design": {"substrate": "Ba0.5Pb0.5TiO3", "face": "001", "first": "Ba0.5Pb0.5TiO3", "second": "Sr0.5Ca0.5Zr0.25Sn0.75O3"}, "junction": "Ba₀.₅Pb₀.₅TiO₃/Sr₀.₅Ca₀.₅Zr₀.₂₅Sn₀.₇₅O₃ on Ba₀.₅Pb₀.₅TiO₃(001)", "structure": "perovskite", "substrate": "Ba₀.₅Pb₀.₅TiO₃", "face": "(001)", "method": {"program": "dft", "version": "0.2.0 for most permittivities and relaxations of superlattices", "settings": "PAW at 520 eV. Each layer is relaxed in r²SCAN as a strained bulk crystal. Its band edges are those of a dielectric-dependent hybrid, which is PBE0 with its share of exact exchange set once to the inverse of the layer's electronic permittivity in r²SCAN. r²SCAN adds the shifts from a finer k-mesh and from spin–orbit coupling. The potentials at the atoms of an r²SCAN superlattice line up the two layers, whose middles are held while the interfaces relax, and the barriers are the mean of its two interfaces'."}, "check_against_measurements": {"summary": "The barrier for holes was compared with five measured junctions (Schafranek et al., 2011; Treske et al., 2015; Baniecki et al., 2017; Kim et al., 2019; Hoffmann et al., 2026), which are too few for a verdict. Two of the five are photoemission values that their authors think 0.3 and 0.4 eV too small, and two more junctions were left out since laboratories disagree. Its mean error was 0.58 eV in a value, more than the measured values' mean size of 0.34 eV, and 0.43 eV in a change between two junctions, which beats predicting no change (0.73 eV) only through one of the five. Two barriers calculated as 1.1 eV were measured as 0.16 and 0.30 eV, and one calculated as −0.54 eV as 0.15 eV. HSE06, which hadn't been chosen beforehand, did better on the same five, with 0.37 eV in a value and 0.16 eV in a change. The barrier for electrons did worse than predicting no change, with a mean error of 1.2 eV on six junctions, whose values were derived from valence offsets and gaps, or from tunnelling fits that their authors call underestimates (Kim et al., 2017 and 2019; Cho et al., 2021). Alloys and the gaps are unchecked.", "properties": {"barrier for holes": {"bar": "missed, with too few cases, an error in a change of 0.43 eV, against a bar of 0.35 and 0.73 for predicting no change, and an error in a value of 0.58 eV, against a bar of 0.17", "least_change_taken_as_resolved": "0.75 eV"}}, "failed": {"barrier for electrons": "an error in a change of 0.83 eV, against a bar of 0.13 and 0.27 for predicting no change"}}, "warnings": "An alloy is one small ordered cell, the interfaces are undoped, and the atoms don't vibrate. Whether a layer could be grown, or would relax its strain, separate or take another structure, is untested. Each bulk layer keeps a centre of inversion, so a ferroelectric is calculated unpolarised. The superlattice's free planes can polarise. In five junctions with a titanate, barring their moves in the plane changed the r²SCAN line-up by up to 0.05 eV. Relaxed in the DFT code's r²SCAN, eleven alloys' lattice constants lay from 0.1% below to 0.8% above the interpolated ones, so an alloy's strains can be out by that much. Two B cations in equal amounts are in rock-salt order, whose gap may be far from a random alloy's. The layers share an AO plane at one interface and a BO₂ plane at the other, and the barriers are the mean of the two. Those planes leave no charge even where the cations' valences differ, so any electron gas is left out.", "definitions": "The barrier for electrons is the second layer's conduction edge less the first's, and that for holes is the first's valence edge less the second's. Of the four methods, the last is the result, and the only one that the check against measurements speaks of. The substrate only sets the lattice in the plane. Strain is positive under tension, against a lattice that in an alloy is interpolated linearly between calculated ones.", "barriers_from_the_first_layer_into_the_second_eV": {"r²SCAN": {"electrons": 1.36, "holes": 0.733}, "HSE06": {"electrons": 1.171, "holes": 1.101}, "dielectric-dependent hybrid": {"electrons": 1.501, "holes": 1.595}, "that hybrid with spin–orbit coupling": {"electrons": 1.528, "holes": 1.605}}, "calculated_alignment": "straddling (type I)", "layers": [{"material": "Ba₀.₅Pb₀.₅TiO₃", "is_an_ordered_model_of_an_alloy": true, "strains_along_the_cell_vectors_in_the_plane_percent": [0.0, 0.0], "principal_strains_in_the_plane_percent": [0.0, 0.0], "strain_along_the_growth_percent": 0.01, "mean_bonds_A": {"Ti–O": 1.982}, "mean_B_O_B_angles_degrees": {"in the plane": 179.4, "across the plane": 179.9}, "electronic_permittivity_r2scan": 6.74, "share_of_exact_exchange": 0.148, "orbitals_of_the_edges_r2scan": {"valence": {"O 2p": 0.748, "Pb 6s": 0.251}, "conduction": {"Ti 3d": 0.998}}, "gap_eV": {"r²SCAN": 1.847, "HSE06": 2.648, "dielectric-dependent hybrid": 2.587, "that hybrid with spin–orbit coupling": 2.553}, "structure_before_relaxing_A": {"symbols": ["O", "O", "O", "O", "O", "O", "O", "O", "O", "O", "O", "O", "Ti", "Ti", "Ti", "Ti", "Ba", "Pb", "Ba", "Pb"], "cell": [[5.606, 0.0, 0.0], [0.0, 5.606, 0.0], [0.0, 0.0, 7.929]], "positions": [[1.26135, 1.54165, -0.198202], [4.06435, 1.26135, 0.198202], [1.54165, 4.34465, -0.198202], [4.34465, 4.06435, 0.198202], [0.280332, 0.0, 1.98225], [2.522668, 2.803, 1.98225], [1.26135, 1.54165, 4.162702], [4.06435, 1.26135, 3.766298], [1.54165, 4.34465, 4.162702], [4.34465, 4.06435, 3.766298], [-0.280332, 0.0, 5.94675], [3.083332, 2.803, 5.94675], [0.0, 0.0, 0.0], [2.803, 2.803, 0.0], [0.0, 0.0, 3.9645], [2.803, 2.803, 3.9645], [2.803, 0.0, 1.98225], [0.0, 2.803, 1.98225], [2.803, 0.0, 5.94675], [0.0, 2.803, 5.94675]]}, "structure_after_relaxing_A": {"symbols": ["O", "O", "O", "O", "O", "O", "O", "O", "O", "O", "O", "O", "Ti", "Ti", "Ti", "Ti", "Ba", "Pb", "Ba", "Pb"], "cell": [[5.606, 0.0, 0.0], [0.0, 5.606, 0.0], [0.0, 0.0, 7.929415]], "positions": [[1.393772, 1.409474, 7.927775], [4.212473, 1.409285, 0.001633], [1.393527, 4.196715, 7.927782], [4.212228, 4.196526, 0.00164], [0.00207, -0.000208, 1.982354], [2.800122, 2.803339, 1.982354], [1.393772, 1.409474, 3.966347], [4.212473, 1.409285, 3.963074], [1.393527, 4.196715, 3.96634], [4.212228, 4.196526, 3.963067], [5.60393, 0.000208, 5.947061], [2.805878, 2.802661, 5.947061], [-0.0, -0.0, 0.0], [2.803, 2.803, 0.0], [-0.0, -0.0, 3.964707], [2.803, 2.803, 3.964707], [2.803211, 1.5e-05, 1.982354], [0.0004, 2.803032, 1.982354], [2.802789, -1.5e-05, 5.947061], [-0.0004, 2.802968, 5.947061]]}}, {"material": "Sr₀.₅Ca₀.₅Zr₀.₂₅Sn₀.₇₅O₃", "is_an_ordered_model_of_an_alloy": true, "strains_along_the_cell_vectors_in_the_plane_percent": [-1.29, -1.29], "principal_strains_in_the_plane_percent": [-1.29, -1.29], "strain_along_the_growth_percent": 1.2, "mean_bonds_A": {"Zr–O": 2.078, "Sn–O": 2.056}, "mean_B_O_B_angles_degrees": {"in the plane": 150.8, "across the plane": 153.7}, "electronic_permittivity_r2scan": 3.96, "share_of_exact_exchange": 0.252, "orbitals_of_the_edges_r2scan": {"valence": {"O 2p": 0.988}, "conduction": {"O 2s": 0.238, "O 2p": 0.201, "Zr 5s": 0.026, "Zr 4d": 0.009, "Sn 5s": 0.381, "Sr 5s": 0.066, "Ca 4s": 0.067}}, "gap_eV": {"r²SCAN": 3.94, "HSE06": 4.92, "dielectric-dependent hybrid": 5.682, "that hybrid with spin–orbit coupling": 5.686}, "structure_before_relaxing_A": {"symbols": ["O", "O", "O", "O", "O", "O", "O", "O", "O", "O", "O", "O", "Zr", "Sn", "Sn", "Sn", "Sr", "Ca", "Sr", "Ca"], "cell": [[5.606, 0.0, 0.0], [0.0, 5.606, 0.0], [0.0, 0.0, 8.093584]], "positions": [[1.26135, 1.54165, -0.202348], [4.06435, 1.26135, 0.202348], [1.54165, 4.34465, -0.202348], [4.34465, 4.06435, 0.202348], [0.280289, 0.0, 2.023396], [2.522711, 2.803, 2.023396], [1.26135, 1.54165, 4.24914], [4.06435, 1.26135, 3.844444], [1.54165, 4.34465, 4.24914], [4.34465, 4.06435, 3.844444], [-0.280289, 0.0, 6.070188], [3.083289, 2.803, 6.070188], [0.0, 0.0, 0.0], [2.803, 2.803, 0.0], [0.0, 0.0, 4.046792], [2.803, 2.803, 4.046792], [2.803, 0.0, 2.023396], [0.0, 2.803, 2.023396], [2.803, 0.0, 6.070188], [0.0, 2.803, 6.070188]]}, "structure_after_relaxing_A": {"symbols": ["O", "O", "O", "O", "O", "O", "O", "O", "O", "O", "O", "O", "Zr", "Sn", "Sn", "Sn", "Sr", "Ca", "Sr", "Ca"], "cell": [[5.606, 0.0, 0.0], [0.0, 5.606, 0.0], [-0.001968, 0.033625, 8.127545]], "positions": [[1.124276, 1.73546, 7.716349], [3.911996, 1.137064, 0.246378], [1.692037, 4.502561, 7.881167], [4.479756, 3.904165, 0.411196], [0.373116, 0.23645, 2.050787], [2.289479, 2.832955, 2.042096], [1.127096, 1.691016, 4.482232], [3.947625, 1.169564, 3.779267], [1.656407, 4.47006, 4.348278], [4.476936, 3.948608, 3.645313], [5.230916, -0.202825, 6.076758], [3.314554, 2.80667, 6.085449], [-0.0, 0.0, 0.0], [2.803, 2.803, 0.0], [-0.000984, 0.016812, 4.063773], [2.802016, 2.819812, 4.063773], [2.836597, -0.194098, 2.041621], [-0.03798, 2.602346, 2.059786], [2.767435, 0.227723, 6.085924], [0.036012, 3.037279, 6.067759]]}}], "superlattice": {"thicknesses_A": {"Ba₀.₅Pb₀.₅TiO₃": 21.8, "Sr₀.₅Ca₀.₅Zr₀.₂₅Sn₀.₇₅O₃": 26.4}, "atoms_held": [1, 3, 6, 8, 11, 14, 17, 20, 23, 26, 29, 31, 34, 36, 39, 42, 45, 48, 51, 53, 56, 59, 63, 66, 70, 73, 76, 79, 82, 85, 89, 92, 95, 98, 102, 105, 108, 111, 115, 118], "structure_before_relaxing_A": {"symbols": ["O", "O", "O", "O", "O", "O", "O", "O", "O", "O", "O", "O", "O", "O", "O", "O", "O", "O", "O", "O", "O", "O", "O", "O", "O", "O", "O", "O", "O", "O", "O", "O", "O", "Ti", "Ti", "Ti", "Ti", "Ti", "Ti", "Ti", "Ti", "Ti", "Ti", "Ti", "Ba", "Ba", "Ba", "Pb", "Pb", "Pb", "Ba", "Ba", "Pb", "Pb", "Pb", "O", "O", "O", "O", "O", "O", "O", "O", "O", "O", "O", "O", "O", "O", "O", "O", "O", "O", "O", "O", "O", "O", "O", "O", "O", "O", "O", "O", "O", "O", "O", "O", "O", "O", "O", "O", "O", "O", "O", "Zr", "Zr", "Zr", "Sn", "Sn", "Sn", "Sn", "Sn", "Sn", "Sn", "Sn", "Sn", "Sn", "Sr", "Sr", "Sr", "Ca", "Ca", "Ca", "Sr", "Sr", "Sr", "Sr", "Ca", "Ca", "Ca"], "cell": [[5.606, 0.0, 0.0], [0.0, 5.606, 0.0], [-0.006396, 0.109281, 48.220412]], "positions": [[1.387376, 1.518755, 48.218773], [1.393772, 1.409474, 7.927775], [1.393772, 1.409474, 15.85719], [4.212473, 1.409285, 7.931048], [4.212473, 1.409285, 15.860463], [1.387131, 4.305996, 48.21878], [1.393527, 4.196715, 7.927782], [1.393527, 4.196715, 15.857197], [4.212228, 4.196526, 7.931055], [4.212228, 4.196526, 15.86047], [0.00207, 5.605792, 1.982354], [0.00207, 5.605792, 9.911769], [0.00207, 5.605792, 17.841184], [2.800122, 2.803339, 1.982354], [2.800122, 2.803339, 9.911769], [2.800122, 2.803339, 17.841184], [1.393772, 1.409474, 3.966347], [1.393772, 1.409474, 11.895762], [1.393772, 1.409474, 19.825177], [4.212473, 1.409285, 3.963074], [4.212473, 1.409285, 11.892489], [4.212473, 1.409285, 19.821904], [1.393527, 4.196715, 3.96634], [1.393527, 4.196715, 11.895755], [1.393527, 4.196715, 19.82517], [4.212228, 4.196526, 3.963067], [4.212228, 4.196526, 11.892482], [4.212228, 4.196526, 19.821897], [5.60393, 5.606208, 5.947061], [5.60393, 5.606208, 13.876476], [2.805878, 2.802661, 5.947061], [2.805878, 2.802661, 13.876476], [2.805878, 2.802661, 21.805891], [-0.0, -0.0, 0.0], [-0.0, 5.606, 7.929415], [-0.0, 5.606, 15.85883], [2.803, 2.803, 7.929415], [2.803, 2.803, 15.85883], [-0.0, 5.606, 3.964707], [-0.0, 5.606, 11.894122], [-0.0, 5.606, 19.823537], [2.803, 2.803, 3.964707], [2.803, 2.803, 11.894122], [2.803, 2.803, 19.823537], [2.803211, 5.606015, 1.982354], [2.803211, 5.606015, 9.911769], [2.803211, 5.606015, 17.841184], [0.0004, 2.803032, 1.982354], [0.0004, 2.803032, 9.911769], [0.0004, 2.803032, 17.841184], [2.802789, 5.605985, 5.947061], [2.802789, 5.605985, 13.876476], [-0.0004, 2.802968, 5.947061], [-0.0004, 2.802968, 13.876476], [-0.0004, 2.802968, 21.805891], [1.125752, 1.710241, 23.426581], [1.123784, 1.743866, 31.554126], [1.121816, 1.777491, 39.681671], [3.911504, 1.14547, 24.084155], [3.909536, 1.179095, 32.2117], [3.907568, 1.21272, 40.339245], [3.911996, 1.137064, 0.246378], [1.693513, 4.477342, 23.591399], [1.691545, 4.510967, 31.718944], [1.689577, 4.544592, 39.846489], [4.479264, 3.912571, 24.248973], [4.477296, 3.946196, 32.376518], [4.475328, 3.979821, 40.504063], [4.479756, 3.904165, 0.411196], [0.372624, 0.244856, 25.888564], [0.370656, 0.278481, 34.016109], [0.368688, 0.312106, 42.143654], [2.288987, 2.841361, 25.879873], [2.287019, 2.874986, 34.007418], [2.285051, 2.908611, 42.134963], [1.126604, 1.699422, 28.320009], [1.124636, 1.733047, 36.447554], [1.122668, 1.766672, 44.575099], [3.947133, 1.17797, 27.617044], [3.945165, 1.211595, 35.744589], [3.943197, 1.24522, 43.872134], [1.655915, 4.478466, 28.186055], [1.653947, 4.512091, 36.3136], [1.651979, 4.545716, 44.441145], [4.476444, 3.957014, 27.48309], [4.474476, 3.990639, 35.610635], [4.472508, 4.024264, 43.73818], [5.232392, 5.377956, 21.78699], [5.230424, 5.411581, 29.914535], [5.228456, 5.445206, 38.04208], [5.226488, 5.478831, 46.169625], [3.314062, 2.815076, 29.923226], [3.312094, 2.848701, 38.050771], [3.310126, 2.882326, 46.178316], [-0.000492, 5.614406, 23.837777], [-0.00246, 5.648031, 31.965322], [-0.004428, 5.681656, 40.092867], [2.802508, 2.811406, 23.837777], [2.80054, 2.845031, 31.965322], [2.798572, 2.878656, 40.092867], [2.803, 2.803, -0.0], [-0.001476, 5.631218, 27.90155], [-0.003444, 5.664843, 36.029095], [-0.005412, 5.698468, 44.15664], [2.801524, 2.828218, 27.90155], [2.799556, 2.861843, 36.029095], [2.797588, 2.895468, 44.15664], [2.836105, 5.420308, 25.879398], [2.834137, 5.453933, 34.006943], [2.832169, 5.487558, 42.134488], [5.567528, 2.610752, 25.897563], [5.56556, 2.644377, 34.025108], [5.563592, 2.678002, 42.152653], [2.768911, 0.202504, 21.796156], [2.766943, 0.236129, 29.923701], [2.764975, 0.269754, 38.051246], [2.763007, 0.303379, 46.178791], [0.03552, 3.045685, 29.905536], [0.033552, 3.07931, 38.033081], [0.031584, 3.112935, 46.160626]]}, "structure_after_relaxing_A": {"symbols": ["O", "O", "O", "O", "O", "O", "O", "O", "O", "O", "O", "O", "O", "O", "O", "O", "O", "O", "O", "O", "O", "O", "O", "O", "O", "O", "O", "O", "O", "O", "O", "O", "O", "Ti", "Ti", "Ti", "Ti", "Ti", "Ti", "Ti", "Ti", "Ti", "Ti", "Ti", "Ba", "Ba", "Ba", "Pb", "Pb", "Pb", "Ba", "Ba", "Pb", "Pb", "Pb", "O", "O", "O", "O", "O", "O", "O", "O", "O", "O", "O", "O", "O", "O", "O", "O", "O", "O", "O", "O", "O", "O", "O", "O", "O", "O", "O", "O", "O", "O", "O", "O", "O", "O", "O", "O", "O", "O", "O", "Zr", "Zr", "Zr", "Sn", "Sn", "Sn", "Sn", "Sn", "Sn", "Sn", "Sn", "Sn", "Sn", "Sr", "Sr", "Sr", "Ca", "Ca", "Ca", "Sr", "Sr", "Sr", "Sr", "Ca", "Ca", "Ca"], "cell": [[5.606, 0.0, 0.0], [0.0, 5.606, 0.0], [-0.006396, 0.109281, 48.220412]], "positions": [[1.267675, 1.566253, 47.886397], [1.393772, 1.409474, 7.927775], [1.392817, 1.358592, 15.837605], [4.212473, 1.409285, 7.931048], [4.216111, 1.361826, 15.868371], [1.468611, 4.427258, 47.960321], [1.393527, 4.196715, 7.927782], [1.393519, 4.146623, 15.842829], [4.212228, 4.196526, 7.931055], [4.203444, 4.14517, 15.880677], [0.091992, 5.527013, 1.981955], [0.00207, 5.605792, 9.911769], [0.040343, 5.507126, 17.835613], [2.701812, 2.768762, 1.98839], [2.800122, 2.803339, 9.911769], [2.75105, 2.789111, 17.835373], [1.413309, 1.343653, 4.005861], [1.393772, 1.409474, 11.895762], [1.406058, 1.345774, 19.936377], [4.216233, 1.346506, 3.938648], [4.212473, 1.409285, 11.892489], [4.207539, 1.356796, 19.78106], [1.402102, 4.133247, 3.994633], [1.393527, 4.196715, 11.895755], [1.43579, 4.175243, 19.899354], [4.206925, 4.126278, 3.905385], [4.212228, 4.196526, 11.892482], [4.204779, 4.160848, 19.728631], [5.588825, 5.511316, 5.950648], [5.60393, 5.606208, 13.876476], [2.838658, 2.806796, 5.947936], [2.805878, 2.802661, 13.876476], [3.015285, 2.803616, 21.776293], [-0.031338, 0.03003, -0.135789], [0.0, 5.606, 7.929415], [-0.000201, 5.729827, 15.851634], [2.803, 2.803, 7.929415], [2.787347, 2.885736, 15.87252], [0.008904, 5.745452, 3.929355], [0.0, 5.606, 11.894122], [-0.022028, 5.739924, 19.832492], [2.774446, 2.872235, 3.971193], [2.803, 2.803, 11.894122], [2.812813, 2.91297, 19.840405], [2.802007, 5.618813, 1.964066], [2.803211, 5.606015, 9.911769], [2.792988, 5.662826, 17.842898], [-0.039658, 3.023709, 2.047412], [0.0004, 2.803032, 9.911769], [-0.023943, 3.03047, 17.79771], [2.804672, 5.632121, 5.951916], [2.802789, 5.605985, 13.876476], [-0.028416, 2.956453, 5.975144], [-0.0004, 2.802968, 13.876476], [-0.015653, 2.907393, 21.702245], [1.113171, 1.701692, 23.624584], [1.123784, 1.743866, 31.554126], [1.121618, 1.777771, 39.670703], [3.902421, 1.115416, 23.995333], [3.909536, 1.179095, 32.2117], [3.901895, 1.213543, 40.328037], [4.145259, 1.237804, -0.015937], [1.744078, 4.50887, 23.669935], [1.691545, 4.510967, 31.718944], [1.685411, 4.545782, 39.852082], [4.481151, 3.889726, 24.231238], [4.477296, 3.946196, 32.376518], [4.470761, 3.984081, 40.509868], [4.386762, 4.089753, 0.114274], [0.341415, 0.219433, 25.910231], [0.370656, 0.278481, 34.016109], [0.352911, 0.336763, 42.140658], [2.328239, 2.82499, 25.911656], [2.287019, 2.874986, 34.007418], [2.281948, 2.889948, 42.124872], [1.131422, 1.695048, 28.320034], [1.124636, 1.733047, 36.447554], [1.083375, 1.796778, 44.595205], [3.947023, 1.163601, 27.645938], [3.945165, 1.211595, 35.744589], [3.916306, 1.230847, 43.911271], [1.665517, 4.475733, 28.191526], [1.653947, 4.512091, 36.3136], [1.661317, 4.578172, 44.376299], [4.493586, 3.940397, 27.499276], [4.474476, 3.990639, 35.610635], [4.455766, 4.037747, 43.752434], [5.411522, 5.487383, 21.754149], [5.231278, 5.40384, 29.923779], [5.228456, 5.445206, 38.04208], [5.302641, 5.508146, 46.19383], [3.32038, 2.813728, 29.934313], [3.312094, 2.848701, 38.050771], [3.241017, 2.935756, 46.137633], [0.019611, 5.587598, 23.8637], [-0.00246, 5.648031, 31.965322], [-0.007575, 5.689482, 40.091159], [2.791417, 2.795112, 23.87485], [2.80054, 2.845031, 31.965322], [2.796864, 2.880252, 40.086296], [2.813084, 2.808625, -0.076853], [-0.000123, 5.621832, 27.919905], [-0.003444, 5.664843, 36.029095], [-0.005639, 5.708239, 44.152524], [2.817097, 2.825723, 27.921978], [2.799556, 2.861843, 36.029095], [2.76815, 2.89042, 44.137946], [2.839671, 5.434729, 25.885491], [2.834137, 5.453933, 34.006943], [2.829966, 5.491846, 42.132091], [5.606705, 2.599641, 25.906049], [5.56556, 2.644377, 34.025108], [5.556425, 2.697751, 42.167068], [2.797656, 0.10009, 21.73098], [2.769465, 0.234575, 29.93072], [2.764975, 0.269754, 38.051246], [2.773879, 0.214227, 46.186599], [0.040673, 3.041502, 29.907692], [0.033552, 3.07931, 38.033081], [-0.005926, 3.083803, 46.292885]]}}, "run_times": ["r²SCAN relaxation of a strained layer in the DFT code, 4 runs (20 atoms): 27 to 53 s each on 16 vCPUs (AMD EPYC, Intel Xeon).", "r²SCAN bands and permittivity of a strained layer in the DFT code, 2 runs (20 atoms): 68 to 88 s each on 16 vCPUs (AMD EPYC).", "r²SCAN, HSE06, dielectric-dependent hybrid and spin–orbit levels of a strained layer in the DFT code, 2 runs (20 atoms): 197 to 245 s each on 16 vCPUs (AMD EPYC).", "r²SCAN relaxation of the superlattice (120 atoms): 327 s on 16 vCPUs (AMD EPYC)."]}